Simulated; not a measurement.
{"formula": "Rb2TcBr2Cl4", "space_group": "I4/mmm", "property": "magnetic ground state among collinear orders", "method": {"name": "r²SCAN+rVV10", "program": "dft", "known_error": "On insulators without a U in our tests, it told rightly whether a magnet has a net moment or is an antiferromagnet in 124 of 135, missed measured ordered moments by 0.4 μB on average, and gave an order to 9 of 22 that really have none. Its competing phases and elements may have used any of our builds. Put on one zero, their energies agreed within 0.13 meV per atom in nine of ten, but about one magnetic run in fifty ended in another state."}, "notes": ["The moments are spins alone, and a site's is that within a sphere whose radius is about 0.4 of its atom's shortest bond. That holds only a third to three quarters of a 4d or 5d ion's spin.", "Without a U, the gap in r²SCAN+rVV10 of a compound with moments on an open d shell can be several times too narrow."], "caution": "Some of these results are doubtful; see the notes after them.", "values": {"magnetic_order": "antiferromagnetic", "kind_of_order_is_decided_in_this_method": true, "net_moment_μB_per_formula_unit": 0.0, "site_moments_μB": {"Tc": [2.07, -2.07], "Cl": [0.05, -0.05]}, "list_of_orders": [{"order": "the ground state's order (spins opposed in all of the Tc–Tc pairs at 7.10 Å and none at 7.13 Å)", "energy_meV_per_magnetic_atom": -12.7}, {"order": "spins opposed in half of the Tc–Tc pairs at 7.10 Å and all at 7.13 Å", "energy_meV_per_magnetic_atom": -9.8}, {"order": "spins opposed in half of the Tc–Tc pairs at 7.10 Å and half at 7.13 Å", "energy_meV_per_magnetic_atom": -8.2}, {"order": "parallel spins", "energy_meV_per_magnetic_atom": 0}]}, "structure": {"cell": {"a": 7.131, "c": 10.01}, "sites": [["Rb", "4d", 0, 0.5, 0.25], ["Tc", "2a", 0, 0, 0], ["Br", "4e", 0, 0, 0.2514], ["Cl", "8h", 0.2343, 0.2343, 0]], "relaxed_in": "r²SCAN+rVV10", "starting_structure": "a calculated one from the Alexandria database"}, "ground_state": {"method": "r²SCAN+rVV10", "program": "dft", "energy_above_hull_meV_per_atom": 4}, "notes_on_the_results": {"notes": ["By their coarse meshes of k-points, the list's energies can be several meV off.", "Spins are opposed in all of the Tc–Tc pairs at 7.10 Å and in none at 7.13 Å. The spins form alternating (001) layers, 5.0 Å apart. With its spins parallel, the net moment is 3.00 μB per formula unit, which counts the spin outside the spheres too.", "This is the lowest state found from five collinear starts. The list's distances and energies, per Tc, are from rougher runs with fewer k-points, on the structure relaxed from parallel spins. With the full k-points, and relaxed only where that promised a gain, this state lies 12.8 meV per Tc below parallel spins. Relaxing this order promised next to no gain, so its structure is the one to which the parallel start relaxed. The list leaves out the state without moments, which lies at +1519."]}}